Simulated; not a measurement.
{"formula": "Cu2ZnSnSe4", "space_group": "I-42m", "property": "plasma frequency and Fermi velocity", "method": {"name": "r²SCAN", "program": "The DFT code and BoltzTraP2 26.3.1", "known_error": "In our tests on 28 metals, its plasma frequencies missed the measured ones by 13% in the median and were mostly too high, most of all in the magnets Fe and FeSn, at 1.7 and 2.6 times the measured."}, "notes": ["The remaining notes are on the crystal's structure and ground state.", "r²SCAN puts Cu's and Ag's filled d levels too high, so such a compound's gap is typically 0.6 to 1.1 eV too narrow, and can close."], "caution": "Some of these results are doubtful; see the notes after them.", "structure": {"cell": {"a": 5.689, "c": 11.422}, "sites": [["Cu", "4d", 0, 0.5, 0.25], ["Zn", "2a", 0, 0, 0], ["Sn", "2b", 0, 0, 0.5], ["Se", "8i", 0.2411, 0.2411, 0.1342]], "relaxed_in": "r²SCAN", "starting_structure": "a calculated one from the Materials Project"}, "values": {"plasma_frequency_eV": null, "rms_fermi_velocity_1e5_m_per_s": null, "resistivity_times_mean_free_path_1e-16_ohm_m2": null}, "ground_state": {"method": "r²SCAN", "program": "dft", "energy_above_hull_meV_per_atom": 9, "magnetic_order": "none"}, "notes_on_the_results": {"notes": ["BoltzTraP2 interpolated the bands from 1881 irreducible k-points. The sums over the Fermi surface are at 300 K, without spin–orbit coupling. The plasma frequency is Drude's, unscreened. All electrons are taken to have one mean free path λ, which isn't calculated. Correlations that make electrons heavier are left out. The figures below failed a check, so they are only a guide, and aren't given as values.", "The plasma frequency is 0.18 eV in the ab plane and 0.17 along c, with a root mean square of 0.18. The root-mean-square velocity is 3.55 × 10⁵ m/s.", "The resistivity times λ is 6700 × 10⁻¹⁶ Ω m² in the ab plane and 7400 along c, with a harmonic mean of 6900. A product of over 999 isn't given as a value, since it is only rough, and the k-mesh's noise can make it far too low.", "With under 0.02 states per eV and atom at the Fermi level the sums are unsure, since the k-meshes may miss or misjudge such small pockets of carriers. The valence and conduction bands overlap by next to nothing, if at all, so the number of carriers depends strongly on the temperature.", "These figures aren't quite converged: between the two densest k-meshes that were used, the lowest, the middle and the highest plasma frequency differ by 0.01, 0.01 and 0.01 eV, and their root mean square by 5%.", "A plasma frequency under 0.2 eV may be mostly the k-mesh's noise."]}, "run_times": {"this_property": ["r²SCAN single point with band energies, 2 runs (8 atoms, 245 k-points): 15 s (bands at 46 k-points) and 22 s (bands at 105 k-points) on 4 vCPUs (AMD EPYC).", "r²SCAN single point with band energies, 8 runs (8 atoms, 245 k-points): from 19 s (bands at 320 k-points) to 75 s (bands at 657 k-points) on 16 vCPUs, summing to 5.1 min.", "BoltzTraP2, band interpolation and Boltzmann transport, 5 runs (8 atoms, 4 bands): from 2 s (46 irreducible k-points) to 19 s (1,881 irreducible k-points) on 4 vCPUs (AMD EPYC), summing to 29 s.", "Together these used 86 vCPU-minutes."]}}